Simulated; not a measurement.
{"formula": "Ti4Nb2In2C", "space_group": "I4/mmm", "property": "relaxed structure and formation energy", "method": {"name": "r²SCAN", "program": "dft", "known_error": "On alloys and other crystals with few anions or none in our tests, it missed measured formation enthalpies by 0.05 eV per atom and volumes by 1.5% on average. Its competing phases and elements may have used any of our builds. Put on one zero, their energies agreed within 0.13 meV per atom in nine of ten, but about one magnetic run in fifty ended in another state."}, "notes": ["A learned potential took the relaxation's first steps, and DFT finished it. No distortion of lower symmetry was looked for, except any that an order of spins or orbitals brings, so the crystal may be unstable against one.", "The hull is built from a list of measured and predicted phases of these elements, in the same method. Most of those were relaxed by a learned potential and then loosely by DFT, which in a few left the potential's cell as it was.", "In our tests the cohesive energies of 22 transition metals missed by 0.4 eV per atom on average, and a compound carries its elements' errors in proportion.", "The states at the Fermi level are averaged over about 0.1 eV.", "The formation energy is relative to ω-Ti (lower in r²SCAN than its usual form), bcc Nb, tetragonal In and graphite.", "Our list of phases has no other structure of this formula, so none was compared."], "values": {"formation_energy_eV_per_atom": -0.365, "energy_above_hull_meV_per_atom": 75, "cohesive_energy_eV_per_atom": 5.26, "band_gap_eV": 0.0, "states_at_fermi_level_per_eV_per_atom": 0.66, "unenhanced_sommerfeld_coefficient_mJ_per_K2_per_mol_of_atoms": 1.55, "density_g_per_cm3": 6.87, "volume_Å3_per_atom": 16.62, "magnetic_order": "none", "dimensions_of_bonding": 3, "is_polar": false, "nearest_neighbours_Å": {"Nb–C": 2.15, "Ti–C": 2.16, "Ti–In": 2.93}, "neighbours": {"Ti": "1 C at 2.16 Å, 4 Nb (2 at 2.82 and 2 at 3.05 Å), 4 In at 2.93 Å and 4 Ti (2 at 3.06 and 2 at 3.16 Å)", "Nb": "1 C at 2.15 Å, 8 Ti (4 at 2.82 and 4 at 3.05 Å), 4 In at 3.12 Å and 1 Nb at 3.43 Å", "In": "8 Ti at 2.93 Å and 4 Nb at 3.12 Å [cuboctahedron]", "C": "2 Nb at 2.15 Å and 4 Ti at 2.16 Å [CNb₂Ti₄ octahedron]"}, "shortest_distances_of_other_pairs_Å": {"In–In": 3.87}, "lowest_mixture_of_other_formulas": [{"formula": "Ti2InC", "space_group": "P6_3/mmc", "share_of_atoms": 0.444, "formation_energy_eV_per_atom": -0.794, "structure_is_from": "the Materials Project"}, {"formula": "Ti2NbIn", "space_group": "Cmcm", "share_of_atoms": 0.444, "formation_energy_eV_per_atom": -0.197, "structure_is_by_analogy": true}, {"formula": "Nb", "share_of_atoms": 0.111}], "energy_above_that_mixture_meV_per_atom": 75}, "structure": {"cell": {"a": 6.219, "c": 7.737}, "sites": [["Ti", "8h", 0.2456, 0.2456, 0], ["Nb", "4e", 0, 0, 0.2783], ["In", "4d", 0, 0.5, 0.25], ["C", "2a", 0, 0, 0]], "relaxed_in": "r²SCAN", "before_relaxation": {"source": "a calculated one from the Alexandria database", "space_group": "I4/mmm", "cell": {"a": 6.245, "c": 7.779}, "sites": [["Ti", "8h", 0.2452, 0.2452, 0], ["Nb", "4e", 0, 0, 0.2786], ["In", "4d", 0, 0.5, 0.25], ["C", "2a", 0, 0, 0]]}}, "notes_on_the_results": {"notes": ["No lower state came from starting with parallel or opposed spins."]}, "run_times": {"relaxation_and_ground_state": ["The learned potential PET-MAD, first guess at the structure, which DFT may not use (9 atoms): 9 s on 4 vCPUs (Intel Xeon).", "r²SCAN single point, 10 runs: from 10 s (9 atoms, 192 k-points, light settings) to 43 s (18 atoms, 96 k-points, spin-polarised, light settings) on 4 vCPUs (Intel Xeon), summing to 3.6 min.", "r²SCAN single point (18 atoms, 96 k-points, spin-polarised, light settings): 11 s on 16 vCPUs (AMD EPYC).", "r²SCAN relaxation (9 atoms, 7×7×7 k-mesh, 6 steps): 7 s on 16 vCPUs (AMD EPYC).", "r²SCAN single point with band energies (9 atoms, 7×7×7 k-mesh, bands at 145 k-points): 6 s on 16 vCPUs (AMD EPYC).", "Together these used 21 vCPU-minutes."]}}